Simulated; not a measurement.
{"formula": "CdSbP", "space_group": "C2", "property": "point defect", "of": {"defect": "O on P's site"}, "method": {"name": "r²SCAN+rVV10 supercell at one k-point, searched from several starting structures in PBEsol, corrected for its size, and set against HSE06's band edges", "program": "VASP 6.6.1, with our DFT code for the band edges and the permittivity, and pydefect 0.10.1 for the correction"}, "notes": ["Charges from +1 to −1 were calculated, in a supercell of 48 atoms whose images lie 11.5 Å apart. There, at one mean-value k-point, away from Γ, VASP relaxed 13 defect structures with PBEsol, and then, with r²SCAN+rVV10, the best at each charge that the defect held. A relaxation stops, often at its first step in the second functional, once it is predicted to gain under 4 meV more in the first or 8 meV in the second, and that gain is counted. One that runs out of steps may have up to 50 meV left. The size correction (after Kumagai and Oba) uses a static permittivity of 19 to 24 by axis.", "Only the nearest neighbours are listed, so longer bonds may be left out."], "caution": "Some of these results are doubtful; see the notes after them.", "structure": {"cell": {"a": 4.75, "b": 11.494, "c": 6.212, "beta": 111.72}, "sites": [["Cd", "2a", 0, 0, 0], ["Cd", "2b", 0, 0.3053, 0.5], ["Sb", "4c", 0.0273, 0.6653, 0.7815], ["P", "4c", 0.1934, 0.358, 0.1681]], "relaxed_in": "r²SCAN+rVV10", "starting_structure": "a calculated one from the Alexandria database"}, "values": {"host_band_gap_eV": 0.71, "stable_charges": [1, 0], "transition_levels": [{"charges": "+1/0", "above_valence_band_eV": 0.7, "below_conduction_band_eV": 0.01, "kind": "shallow donor"}], "formation_energy_with_fermi_level_at_valence_band_top_eV": {"+1": 1.5, "0": 2.2, "-1": 2.95}, "formation_energy_with_fermi_level_in_mid_gap_eV": 1.85, "growth_for_these_energies": {"favours_the_defect": "most", "chemical_potentials_from_elements_at_0_K_eV": {"O": -3.31, "P": -0.18}, "in_equilibrium_with": ["the phases into which the crystal would decompose, in its place", "elemental Sb", "solid CdP₂ from the Materials Project", "solid CdSb from the Materials Project", "solid Cd₂P₂O₇ from the Materials Project"]}}, "ground_state": {"method": "r²SCAN+rVV10", "program": "our DFT code", "energy_above_hull_meV_per_atom": 64, "magnetic_order": "none"}, "repeats": [{"of": "the study of a defect", "report": ["With r²SCAN+rVV10, our DFT code recomputed the charge states that are stable or nearly so, on VASP's structures, with its own PAW files and elemental energies. The conditions of growth, the permittivity and HSE06's shift of the band edges weren't recomputed. Our DFT code's orbitals weren't examined, so VASP's runs decide which states count, and which of them move with a band edge. VASP's values are in brackets. Counting from the valence-band top, it has (+1/0) shallow, under 0.01 eV from the conduction-band bottom by a hydrogen-like model (shallow, under 0.01 eV from the conduction-band bottom by a hydrogen-like model). The defect's formation energy in mid-gap is 1.96 eV (1.85 eV). A shallow level comes from our DFT code's own mass, but the search for a deeper state wasn't repeated.", "VASP finds no acceptor level, and the states that our DFT code repeated give none. A shallow level is a hydrogen-like estimate from our DFT code's own mass, and the search for a deeper state wasn't repeated."], "run_times": {"this_calculation": ["Our DFT code, r²SCAN+rVV10 single point, 4 runs (48 atoms, 1 k-point): from 31 s (charged cell) to 48 s (spin-polarised) on 4 vCPUs (AMD EPYC), summing to 2.5 min.", "pydefect, finite-size charge corrections, 2 runs: 3 s each on 4 vCPUs (AMD EPYC).", "Our DFT code, r²SCAN+rVV10 single point with band energies, 2 runs (6 atoms, 180 k-points): 20 s (bands at 4 k-points) and 20 s (bands at 26 k-points) on 4 vCPUs (Intel Xeon).", "Together these used 13 vCPU-minutes."]}}], "notes_on_the_results": {"notes": ["Aligned by the mean electrostatic potential, HSE06's valence-band top lies 0.14 eV below r²SCAN+rVV10's, and its conduction-band bottom 0.12 eV above r²SCAN+rVV10's, whose gap is 0.45 eV with the supercell's settings. These values leave out spin–orbit coupling, which hardly changes the ground state's gap. Unless it is said below, a deep level stays put while those edges move, so its depth changes by that edge's shift.", "The level (+1/0) is shallow: no deeper state of its electron was found by a search that began in PBEsol, and a hydrogen-like model with a calculated band mass of 0.24 free-electron masses binds it by under 0.01 eV. No negative state was found to be stable in the gap (though the crossing (+1/−1) lies only 0.02 eV inside the conduction band).", "At a charge of +1, it has 1 P at 1.64 Å and 1 Sb at 2.11 Å, where P had 1 P at 2.21 Å, 1 Sb at 2.54 Å and 2 Cd at 2.62 to 2.65 Å (of which 2 Cd are now 2.88 to 3.54 Å away), and lies 0.5 Å off the site, and one Cd atom has moved 0.8 Å away from the defect's site.", "At a charge of −1 it or the atoms near it can rearrange, but the best such structure that was found misses being stable by 0.04 eV where it comes nearest: it has 1 P at 1.60 Å and 1 Cd at 2.29 Å, where P had 1 P at 2.21 Å, 1 Sb at 2.54 Å and 2 Cd at 2.62 to 2.65 Å (of which 1 Cd is now 3.33 Å away and 1 Sb is now 2.88 Å away), and lies 0.9 Å off the site.", "These energies put the crystal 64 meV per atom above its competing phases of other formulas, so it is taken as level with them, which narrows the chemical potentials' range or fixes them.", "O₂ is taken as no richer than at 1000 K and 1 bar, and all else is at 0 K. No growth is in equilibrium with so unstable a crystal. Its own atoms' chemical potentials are on average 0.06 eV higher than those that are used, and one element's may be many times that, which would shift the formation energies, but not the levels.", "The remaining notes are on the crystal's structure and ground state.", "In r²SCAN+rVV10, a gap as narrow as this crystal's is often half the real one, or less."], "on_the_method": {"known_error": "Twenty donors' levels were 0.15 eV from measured ones on average, but the seven deeper than 0.1 eV were 0.4 off and the worst 1.4; formation energies were 0.5 eV off for Schottky and Frenkel pairs, nearly all in halides, and a like calculation of neutral oxygen vacancies was 0.8 eV off."}}, "run_times": {"this_property": ["Our DFT code, r²SCAN single point, 2 runs (6 atoms): 9 s (60 k-points) and 45 s (240 k-points) on 4 vCPUs.", "Our DFT code, r²SCAN single point with band energies, 4 runs (6 atoms, 160 k-points): from 8 s (bands at 20 k-points) to 34 s (bands at 244 k-points) on 4 vCPUs (Intel Xeon), summing to 75 s.", "Our DFT code, HSE06 single point with band energies (6 atoms, 108 k-points, bands at 7 k-points): 2.8 min on 16 vCPUs (Intel Xeon).", "Our DFT code, r²SCAN single point with band energies (6 atoms, 180 k-points, bands at 4 k-points): 12 s on 4 vCPUs (Intel Xeon).", "Our DFT code, r²SCAN DFPT Γ-point phonons, permittivity and Born charges with their ground state (6 atoms, 160 k-points, 1,089-point k-mesh for the density and further k-points of its own for the field's response): 6.4 min on 16 vCPUs (Intel Xeon).", "pydefect, finite-size charge corrections, 11 runs: 2 to 3 s each on 4 vCPUs, summing to 23 s.", "Its runs, timed or not, include those on the perfect crystal, and any on an element, but not those behind its hull of competing phases."]}}